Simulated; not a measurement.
{"formula": "CuInZrSeS2", "space_group": "Cmcm", "property": "relaxed structure and formation energy", "method": {"name": "r²SCAN", "program": "dft", "known_error": "On compounds other than oxides and halides in our tests, it missed measured formation enthalpies by 0.06 eV per atom and volumes by 1.6% on average. Its competing phases and elements may have used any of our builds. Put on one zero, their energies agreed within 0.13 meV per atom in nine of ten, but about one magnetic run in fifty ended in another state."}, "notes": ["A learned potential took the relaxation's first steps, and DFT finished it. No distortion of lower symmetry was looked for, except any that an order of spins or orbitals brings, so the crystal may be unstable against one.", "The hull is built from a list of measured and predicted phases of these elements, in the same method. Most of those were relaxed by a learned potential and then loosely by DFT, which in a few left the potential's cell as it was.", "In our tests the cohesive energies of 22 transition metals missed by 0.4 eV per atom on average, and a compound carries its elements' errors in proportion.", "Our list of phases has no other structure of this formula, so none was compared.", "r²SCAN puts Cu's and Ag's filled d levels too high, so such a compound's gap is typically 0.6 to 1.1 eV too narrow, and can close."], "caution": "Some of these results are doubtful; see the notes after them.", "values": {"formation_energy_eV_per_atom": -1.047, "energy_above_hull_meV_per_atom": 82, "cohesive_energy_eV_per_atom": 4.45, "band_gap_eV": 0.67, "gap_is_direct": false, "least_direct_gap_eV": 0.71, "density_g_per_cm3": 5.11, "volume_Å3_per_atom": 22.34, "magnetic_order": "none", "dimensions_of_bonding": 3, "is_polar": false, "nearest_neighbours_Å": {"Cu–S": 2.27, "Cu–Se": 2.45, "Zr–S": 2.6, "In–S": 3.21}, "neighbours": {"Cu": "2 S at 2.27 Å, 2 Se at 2.45 Å, 4 Zr at 3.17 Å and 2 In at 3.49 Å [CuS₂Se₂ tetrahedron, angles 100 to 117°]", "In": "6 S (4 at 3.21 and 2 at 3.66 Å), 2 Se at 3.22 Å and 2 Cu at 3.49 Å", "Zr": "4 S at 2.60 Å, 2 Se at 2.72 Å, 4 Cu at 3.17 Å and 2 Zr at 3.74 Å [ZrS₄Se₂ octahedron, angles 87 to 93°]", "Se": "2 Cu at 2.45 Å (100° apart), 2 Zr at 2.72 Å and 2 In at 3.22 Å", "S": "1 Cu at 2.27 Å, 2 Zr at 2.60 Å and 3 In (2 at 3.21 and 1 at 3.66 Å)"}, "shortest_distances_of_other_pairs_Å": {"Cu–Cu": 3.74, "In–In": 3.74}, "lowest_mixture_of_other_formulas": [{"formula": "CuZr2S4", "space_group": "Fd-3m", "share_of_atoms": 0.583, "formation_energy_eV_per_atom": -1.546, "structure_is_from": "the Materials Project"}, {"formula": "InSe", "space_group": "P6_3/mmc", "share_of_atoms": 0.333, "formation_energy_eV_per_atom": -0.682, "structure_is_from": "the Materials Project"}, {"formula": "Cu", "share_of_atoms": 0.083}], "energy_above_that_mixture_meV_per_atom": 82}, "structure": {"cell": {"a": 3.74, "b": 14.302, "c": 10.024}, "sites": [["Cu", "4c", 0, 0.464, 0.25], ["In", "4c", 0, 0.7577, 0.25], ["Zr", "4a", 0, 0, 0], ["Se", "4c", 0, 0.0745, 0.25], ["S", "8f", 0, 0.3806, 0.0572]], "relaxed_in": "r²SCAN", "before_relaxation": {"source": "a calculated one from the Open Quantum Materials Database", "space_group": "Cmcm", "cell": {"a": 3.735, "b": 14.324, "c": 10.032}, "sites": [["Cu", "4c", 0, 0.4621, 0.25], ["In", "4c", 0, 0.7583, 0.25], ["Zr", "4a", 0, 0, 0], ["Se", "4c", 0, 0.0754, 0.25], ["S", "8f", 0, 0.3785, 0.0553]]}}, "notes_on_the_results": {"notes": ["With a gap as narrow as this crystal's, r²SCAN can put the wrong valley lowest, as it does in Ge.", "In a separate calculation of its elastic constants at 0 K, a strain lowered the structure's energy, so it came out mechanically unstable. These values are for it undistorted.", "Through its 2 Se and 2 S, Cu shares edges with 3 In and 4 Zr, and corners with 2 Cu (Cu–Se–Cu 100°) and 4 In. Through its 2 Se and 6 S, In shares faces with 2 In, edges with 3 Cu, 4 In and 6 Zr, and corners with 4 Cu and 4 Zr. Through its 2 Se and 4 S, Zr shares edges with 4 Cu, 6 In and 2 Zr, and corners with 4 In and 2 Zr (Zr–Se–Zr 134°).", "The formation energy is relative to fcc Cu, tetragonal In, ω-Zr (lower in r²SCAN than its usual form), trigonal Se and orthorhombic S₈.", "No moments survive from a start with parallel spins.", "The band gap is indirect, from the zone-boundary point k = (0, 1, 0) to Γ. The least direct gap lies at Γ. Here k is in the reciprocal axes of the conventional cell."]}, "run_times": {"relaxation_and_ground_state": ["The learned potential PET-MAD, first guess at the structure, which DFT may not use (12 atoms): 11 s on 4 vCPUs (AMD EPYC).", "r²SCAN single point, 2 runs (12 atoms): 21 s (192 k-points) and 24 s (48 k-points, spin-polarised) on 4 vCPUs (AMD EPYC).", "r²SCAN relaxation, 2 runs (12 atoms): 9 s (144 k-points, 2 steps) and 17 s (80 k-points, 7 steps) on 16 vCPUs (AMD EPYC).", "r²SCAN single point with band energies (12 atoms, 96 k-points, bands at 99 k-points): 14 s on 16 vCPUs (AMD EPYC).", "r²SCAN single point with band energies (12 atoms, 96 k-points, bands at 8 k-points): 20 s on 4 vCPUs (AMD EPYC).", "Together these used 16 vCPU-minutes."]}}